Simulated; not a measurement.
{"formula": "SrMgF4", "space_group": "Cmc2_1", "property": "point defect", "of": {"defect": "Li on Mg's site"}, "method": {"name": "r²SCAN supercell at one k-point, searched from several starting structures in PBEsol, relaxed in VASP, given its energies by single points in our DFT code, corrected for its size, and set against HSE06's band edges", "program": "VASP 6.6.1 for the supercells' structures, with our DFT code for their energies, our DFT code for the band edges and the permittivity, and pydefect 0.10.1 for the correction", "known_error": "Twenty-four acceptors' levels were 0.26 eV from measured ones on average, and mostly too deep, and localised holes were up to 0.8 eV too deep; formation energies were 0.5 eV off for Schottky and Frenkel pairs, nearly all in halides, and a like calculation of neutral oxygen vacancies was 0.8 eV off. All those tests but the oxygen vacancies' had VASP's energies for the supercells, and not our DFT code's. The cells weren't relaxed again in our DFT code, which would usually change the energies only slightly. A capture's relaxation and emission peak are more sensitive to that."}, "notes": ["Charges from +3 to −1 were calculated, in a supercell of 72 atoms whose images lie 10.9 Å apart. There, at one mean-value k-point, away from Γ, VASP relaxed 20 defect structures with PBEsol, and then, with r²SCAN, the best at each charge that the defect held. A relaxation stops, often at its first step in the second functional, once it is predicted to gain under 4 meV more in the first or 8 meV in the second, and that gain is counted. One that runs out of steps may have up to 50 meV left. The size correction (after Kumagai and Oba) uses a static permittivity of 6.8 to 16.4 by axis.", "The remaining notes are on the crystal's structure and ground state.", "The gap of a halide in r²SCAN is typically 25 to 35% too narrow, by our tests."], "caution": "Some of these results are doubtful; see the notes after them.", "structure": {"cell": {"a": 3.942, "b": 14.403, "c": 5.61}, "sites": [["Sr", "4a", 0, 0.1578, 0], ["Mg", "4a", 0, 0.4156, 0.0532], ["F", "4a", 0, 0.0844, 0.5743], ["F", "4a", 0, 0.2984, 0.2457], ["F", "4a", 0, 0.3384, 0.7684], ["F", "4a", 0, 0.4659, 0.3888]], "relaxed_in": "r²SCAN", "starting_structure": "a measured one from the Crystallography Open Database"}, "values": {"host_band_gap_eV": 9.12, "stable_charges": [0, -1], "further_charges_may_be_stable": true, "transition_levels": [{"charges": "0/-1", "above_valence_band_eV": 2.84, "below_conduction_band_eV": 6.29, "kind": "hole localised at the defect"}], "formation_energy_with_fermi_level_at_valence_band_top_eV": {"0": 0.63, "-1": 3.47}, "formation_energy_with_fermi_level_in_mid_gap_eV": -1.09, "growth_for_these_energies": {"favours_the_defect": "most", "chemical_potentials_from_elements_at_0_K_eV": {"Li": -5.25, "Mg": -9.33}, "in_equilibrium_with": ["the phases into which the crystal would decompose, in its place", "F₂ gas at 1000 K and 1 bar", "solid MgF₂ from the Materials Project", "solid LiF from the Materials Project"]}, "unpaired_electrons": {"0": 1, "-1": 0}, "capture_of_a_carrier": {"charge_before": 0, "captures": "electron", "zero_phonon_line_eV": 6.29, "relaxation_energy_eV": 3.03, "mean_phonon_energy_meV": 55, "huang_rhys_factor": 55.0, "classical_barrier_to_nonradiative_capture_eV": 0.87, "emission_peak_if_radiative_eV": 3.25, "emission_width_at_300_K_eV": 1.08}}, "ground_state": {"method": "r²SCAN", "program": "our DFT code", "energy_above_hull_meV_per_atom": 18, "magnetic_order": "none"}, "notes_on_the_results": {"notes": ["Aligned by the mean electrostatic potential, HSE06's valence-band top lies 1.08 eV below r²SCAN's, and its conduction-band bottom 0.30 eV above r²SCAN's, whose gap is 7.75 eV with the supercell's settings. Unless it is said below, a deep level stays put while those edges move, so its depth changes by that edge's shift.", "The formation energies and levels are from single points in our DFT code with r²SCAN, at the same k-point, on the structures that VASP relaxed: the perfect cell's and the defect's at charges of +3, +2, +1, 0 and −1, and also as the trapped hole distorts it. The elements' energies are our DFT code's too, as the chemical potentials are. The structures, the spins, the orbitals that decide which states count and the relaxation that follows a capture are VASP's. So are r²SCAN's own gap and band edges above, and the energy by which the perfect crystal traps a carrier, which therefore compares only roughly with the energies here.", "At the level (0/−1) the hole is localised on a pair of F that were 2.83 Å apart. Its energy is taken from the orbital that it empties, in the distorted cell with that orbital filled, since r²SCAN would spread it out, and moves with the valence-band top from r²SCAN to HSE06. It isn't known whether the defect can turn positive, since no starting structure put a second hole into the first one's distortion.", "At a charge of −1, it has 6 F at 1.95 to 2.14 Å, where Mg had 6 F at 1.94 to 2.02 Å. At a charge of 0 the defect has the localised hole. It is shared by two F, which close from 2.83 to 1.98 Å and hold 51% and 45% of its orbital.", "These energies put the crystal 18 meV per atom above its competing phases of other formulas, which is within the functional's error, so it is taken as level with them, which narrows the chemical potentials' range or fixes them.", "At a charge of 0 the defect can capture an electron from the conduction-band bottom, which frees 6.29 eV. The atoms then move, by 7.2 amu^½ Å in mass-weighted distance, and give 3.03 eV to phonons, so the emission peaks at 3.25 eV. Of that relaxation, 0.74 eV is the correction for the cell's size, mostly for the ions' polarisation beyond it. The motion and its forces are only those within the cell. By the forces that set off that motion, the phonons' mean energy is 55 meV, and so the Huang–Rhys factor is 55. That makes the band 0.96 eV wide at half its height in the cold, and 1.08 eV at 300 K. The two states' parabolas cross 0.87 eV up, which is the classical barrier to capture without light. Any error in HSE06's gap passes into these energies. Stiff modes rule the phonons' mean energy, so the Huang–Rhys factor is a lower bound. In our tests in GaN, this method's emission peaks were 0.15 to 0.9 eV too low.", "At a charge of +2, r²SCAN's own state would be stable. It is left out, since this method can't put a further hole's energy on the same footing as the trapped first one's, so the defect may well turn positive.", "These further numbers aren't settled. States at a charge of +2 and +1 aren't counted, since this method can't put a further, loosely held hole on the same footing as the trapped first one. If they are counted, then by r²SCAN's own states, at +3, +2, +1, 0 and −1, without the trapped one, (+2/+1) lies 0.90 eV above the valence-band top, and (+1/−1) lies 1.21 eV above the valence-band top.", "By this method a hole also traps itself in the perfect crystal, by 2.20 eV, so no more than the rest of its depth binds it to the defect.", "F₂ is taken as no richer than at 1000 K and 1 bar, and all else is at 0 K. With the Fermi level less than 5.65 eV below the conduction-band bottom its energy is below zero, so it would form until it had pushed the Fermi level back.", "Only the nearest neighbours are listed, so longer bonds may be left out. HSE06 often makes so wide a gap too narrow, by a few tenths of an eV or, in the widest, by over 2 eV, so levels may lie further from one edge or both than is given, and one just inside the true gap may be missed. The edges' error also passes into the formation energies of charged states, and of those with a shallow or localised carrier.", "Another form of this crystal is 2 meV per atom lower, so this one may be unstable to a distortion that this supercell can't hold."]}, "run_times": {"this_property": ["Our DFT code, r²SCAN single point, 8 runs: from 10 s (12 atoms, 60 k-points) to 66 s (72 atoms, 1 k-point, spin-polarised, charged cell) on 4 vCPUs, summing to 4.7 min.", "Our DFT code, HSE06 single point with band energies (12 atoms, 36 k-points, bands at 3 k-points): 34 s on 16 vCPUs (AMD EPYC).", "Our DFT code, r²SCAN single point with band energies, 2 runs (12 atoms, 144 k-points): 12 s (bands at 4 k-points) and 16 s (bands at 16 k-points) on 4 vCPUs.", "Our DFT code, r²SCAN DFPT Γ-point phonons, permittivity and Born charges with their ground state (12 atoms, 60 k-points, further k-points of its own for the field's response): 22 s on 16 vCPUs (AMD EPYC).", "pydefect, finite-size charge corrections, 31 runs: 2 to 3 s each on 4 vCPUs, summing to 71 s.", "Its runs, timed or not, include those on the perfect crystal, and any on an element, but not those behind its hull of competing phases."]}}